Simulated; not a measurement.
{"material": "amorphous SiO₂/largely crystalline HfO₂ with an oxide layer of 50% Rb and 50% Tb", "family": "dipole layers between amorphous silica and largely crystalline hafnia", "design": {"dopant": "Rb", "codopant": "Tb", "share": 50}, "added_cations_1e14_per_cm2": {"Rb": 3.63, "Tb": 3.63}, "method": "Learned potentials made this structure. NEP89 quenched the two films, and PET-MAD relaxed them, and then, with every mass set to 25 u, melted the middle of the stack at 5000 K, held it at 3200 K for 4.5 ps, cooled it to 1400 K in 9 ps and then to 100 K, and relaxed it. r²SCAN in our DFT code at 500 eV (PAW, Γ point, dipole correction) then relaxed it for up to 12 steps, towards 0.12 eV/Å. Atoms tagged 0 stayed where the potentials put them, and those tagged 2 moved as one body. The undoped stacks' and crystalline oxides' values were calculated beforehand in our DFT code, with the same PAW files. A threshold shift is the vacuum step of a blank, which is the same stack with a layer of HfO₂, less this stack's. The learned potential is poor for open 4f shells, so it melted Y in place of Tb, and only the DFT relaxation tells the two apart. There Tb is trivalent, with its 4f electrons held in the core, so their levels are left out of the gap.", "check_against_measurements": "This method missed its check: for six elements, differences between mean shifts were 0.32 V off, where 0.25 was allowed and predicting no change gives 0.44. That supports a large change's direction, and not its size. The other quantities are unchecked. No measured shift was compared for Rb. No measured shift was compared for Tb.", "limits": "There is no silicon channel, gate metal or fixed charge, and the layer was put at the interface by hand. The potentials have no explicit long-range electrostatics. PET-MAD's energies favour large dipoles more than r²SCAN's do, so it probably exaggerates differences between layers. The slab's free faces can set its gap. The melt's height is fixed by an assumed volume for each oxide, which the added thickness mostly repeats.", "note": "This is one small glass. Its step scatters from glass to glass by 0.6 to 1.2 V, depending on the layer, so only the mean of many is a prediction. A state's shares are as our DFT code divides it among the atoms, and another division would give other shares.", "caution": "Some of these results are doubtful; see the notes after them.", "zero_of_the_shifts": "The blank only adds HfO₂ to HfO₂, which should shift nothing, yet its vacuum step lies 0.26 ± 0.05 V from that of the stack with no layer, for an unknown cause. So the zero of these shifts is unsure by about that much, and those from the blank were mostly more negative than the measured ones.", "threshold_shift_of_all_cells_V": {"mean": -1.155, "standard_error": 0.095, "cells": 125, "mean_from_the_stack_with_no_layer": -0.887}, "r2SCAN": {"vacuum_step_hafnia_less_silica_eV": -0.802, "slab_gap_eV": 4.184, "highest_filled_state_shares": {"O": 0.94, "Si": 0.01, "Hf": 0.04, "Tb": 0.01, "Rb": 0.0}, "lowest_empty_state_shares": {"O": 0.39, "Si": 0.0, "Hf": 0.61, "Tb": 0.0, "Rb": 0.0}, "threshold_shift_V": -1.197, "largest_force_left_eV_per_angstrom": 2.778, "dopants": {"Rb": {"effective_coordination_number": 6.58, "oxygen_bond_angstrom": 2.955, "share_of_its_oxygens_on_Si": 0.58, "share_of_its_oxygens_on_Hf": 0.5}, "Tb": {"effective_coordination_number": 4.89, "oxygen_bond_angstrom": 2.229, "share_of_its_oxygens_on_Si": 0.52, "share_of_its_oxygens_on_Hf": 0.62}}, "Si_O_Si_bridges": 42, "oxygens_on_one_Si": 12, "O_O_bonds": 0}, "HSE06_on_that_structure": {"vacuum_step_hafnia_less_silica_eV": -0.93, "slab_gap_eV": 5.196}, "structure_from_the_learned_potentials": {"cell_angstrom": [10.5, 10.5, 29.0], "elements": "O O O O Si O O Si O O O Si O O Si O O Si O O O O O O O O O O Si O Si O Si O O Si O Si O O O O Si O Si O O Si O O Si Si Si O O Si O O O O O Si Si O Si Si O Si Si Si O O O O O O O O O O O Hf Hf O Hf Hf O O O O O O O O O O O O O Hf O Hf O Hf O O O Hf O O O O Hf O O O O O Hf O Hf O Hf Hf Hf Hf Hf Hf Hf Hf O O O Hf Hf O O Hf O O O Hf O Hf O O Tb O O Rb O Rb Tb Rb Tb O O Rb O Tb", "tags": "1011110101001111001100110100100110001000100101010101011100000001010010011121111122212121112221212222221212111222111122121121111121221222222211121111111111111111", "positions_angstrom": [[1.032, 1.763, 9.835], [8.316, 8.392, 5.226], [4.953, 3.587, 11.414], [0.816, 0.577, 12.324], [1.17, 1.863, 11.49], [8.663, 4.91, 12.162], [6.318, 6.711, 5.048], [4.291, 2.133, 11.35], [1.421, 1.264, 5.301], [6.552, 0.263, 9.946], [6.534, 1.057, 5.726], [5.37, 5.598, 5.739], [4.332, 9.499, 9.994], [4.245, 5.265, 9.516], [8.133, 9.166, 15.631], [0.089, 3.074, 11.893], [9.181, 1.003, 5.368], [1.27, 0.757, 8.598], [6.785, 2.059, 14.157], [7.86, 2.484, 11.723], [0.269, 9.429, 5.502], [5.67, 9.144, 5.534], [8.015, 7.429, 11.828], [3.12, 7.483, 8.763], [2.613, 5.385, 7.342], [6.952, 6.163, 13.847], [7.86, 4.992, 7.904], [8.038, 2.604, 7.084], [4.747, 5.13, 11.08], [3.978, 0.631, 5.502], [2.709, 4.539, 5.958], [6.227, 5.776, 11.252], [2.863, 8.748, 9.821], [3.137, 3.019, 6.255], [5.168, 0.045, 7.8], [8.206, 8.943, 8.126], [1.676, 9.772, 9.295], [0.126, 0.5, 5.885], [1.202, 4.577, 5.366], [2.591, 0.856, 7.672], [2.727, 2.298, 11.816], [9.595, 8.329, 7.548], [6.825, 8.054, 5.809], [3.67, 5.753, 12.098], [2.78, 1.459, 6.17], [4.236, 1.613, 9.807], [8.992, 4.563, 5.564], [7.421, 5.956, 12.344], [10.44, 6.802, 5.574], [5.359, 1.191, 12.165], [10.389, 5.257, 6.047], [9.068, 7.598, 10.561], [3.793, 6.082, 8.183], [10.444, 8.036, 11.124], [9.291, 3.751, 9.819], [6.981, 1.473, 12.707], [3.939, 5.173, 5.07], [8.042, 10.459, 7.561], [7.034, 8.044, 7.438], [0.086, 0.824, 7.497], [4.993, 6.322, 7.14], [9.786, 8.22, 5.932], [7.77, 4.099, 6.554], [8.211, 8.729, 9.73], [9.235, 4.966, 8.773], [5.104, 0.318, 9.349], [6.305, 4.276, 5.896], [5.329, 0.082, 6.177], [9.063, 3.485, 11.43], [7.97, 1.132, 6.449], [10.423, 5.112, 7.681], [9.229, 6.286, 9.679], [2.374, 1.129, 18.865], [7.709, 2.79, 16.84], [5.821, 7.075, 23.898], [8.299, 10.447, 16.627], [10.191, 1.861, 18.194], [9.89, 3.574, 20.29], [7.653, 9.26, 19.117], [10.122, 8.87, 18.143], [8.584, 1.823, 22.136], [1.864, 8.82, 23.525], [4.45, 0.072, 22.425], [2.629, 8.206, 11.311], [9.697, 3.574, 22.425], [5.603, 5.281, 19.772], [5.862, 5.318, 21.942], [9.906, 7.126, 20.219], [1.611, 7.993, 13.886], [4.557, 5.617, 18.158], [8.263, 7.07, 23.951], [3.011, 0.071, 23.949], [3.334, 5.322, 22.137], [5.268, 1.616, 18.068], [0.57, 7.073, 23.897], [6.944, 6.803, 19.623], [5.821, 3.571, 23.9], [0.613, 8.82, 21.94], [3.011, 3.571, 23.952], [1.863, 5.321, 23.524], [8.262, 0.071, 23.949], [7.116, 8.82, 23.526], [1.673, 6.026, 17.872], [1.864, 1.819, 23.525], [4.526, 7.09, 20.341], [0.612, 5.322, 21.938], [4.651, 3.523, 20.357], [3.882, 0.017, 18.167], [6.978, 3.882, 19.384], [3.334, 1.822, 22.136], [8.586, 8.82, 22.136], [8.583, 5.322, 22.135], [3.228, 7.088, 18.592], [2.34, 8.984, 18.519], [4.126, 7.002, 14.99], [4.086, 0.306, 16.276], [8.262, 3.573, 23.952], [5.862, 1.813, 21.943], [5.939, 7.602, 14.822], [0.611, 1.812, 21.941], [5.97, 2.028, 19.834], [1.94, 6.978, 20.17], [7.114, 1.819, 23.527], [9.025, 0.12, 18.553], [3.335, 7.46, 13.125], [5.942, 8.628, 19.835], [0.934, 2.068, 19.819], [0.675, 5.358, 19.6], [4.448, 3.572, 22.429], [8.657, 3.328, 18.405], [3.011, 7.071, 23.95], [5.862, 8.819, 21.942], [10.29, 0.034, 20.24], [9.7, 0.072, 22.423], [7.114, 5.321, 23.527], [3.334, 8.821, 22.135], [0.571, 3.573, 23.894], [4.449, 7.073, 22.426], [5.821, 0.072, 23.898], [0.57, 0.072, 23.897], [1.864, 3.781, 19.585], [0.785, 8.667, 19.81], [9.402, 8.976, 14.682], [9.7, 7.072, 22.423], [9.544, 5.187, 18.164], [7.716, 0.039, 12.562], [6.354, 1.218, 16.065], [4.84, 8.611, 18.178], [7.853, 1.494, 19.416], [10.409, 6.084, 15.48], [7.714, 7.686, 16.276], [3.16, 3.535, 17.192], [6.456, 9.292, 11.473], [1.306, 10.067, 16.046], [0.129, 9.18, 12.907], [4.972, 0.051, 20.188], [6.655, 9.514, 14.98], [1.388, 5.51, 10.582], [5.194, 8.293, 13.02], [8.589, 7.224, 18.375]]}, "structure_after_r2SCAN": {"cell_angstrom": [10.5, 10.5, 29.0], "elements": "O O O O Si O O Si O O O Si O O Si O O Si O O O O O O O O O O Si O Si O Si O O Si O Si O O O O Si O Si O O Si O O Si Si Si O O Si O O O O O Si Si O Si Si O Si Si Si O O O O O O O O O O O Hf Hf O Hf Hf O O O O O O O O O O O O O Hf O Hf O Hf O O O Hf O O O O Hf O O O O O Hf O Hf O Hf Hf Hf Hf Hf Hf Hf Hf O O O Hf Hf O O Hf O O O Hf O Hf O O Tb O O Rb O Rb Tb Rb Tb O O Rb O Tb", "tags": "1011110101001111001100110100100110001000100101010101011100000001010010011121111122212121112221212222221212111222111122121121111121221222222211121111111111111111", "positions_angstrom": [[0.985, 1.769, 9.815], [8.316, 8.392, 5.226], [5.078, 3.564, 11.133], [1.116, 0.62, 12.312], [1.19, 1.932, 11.453], [8.856, 5.058, 12.17], [6.318, 6.711, 5.048], [4.246, 2.206, 11.245], [1.421, 1.264, 5.301], [6.524, 0.208, 10.034], [6.534, 1.057, 5.726], [5.37, 5.598, 5.739], [4.348, 9.368, 9.969], [4.375, 5.329, 9.476], [9.102, 8.641, 15.201], [0.019, 3.009, 11.928], [9.181, 1.003, 5.368], [1.27, 0.757, 8.598], [6.616, 2.445, 14.196], [7.664, 2.846, 11.686], [0.269, 9.429, 5.502], [5.67, 9.144, 5.534], [8.097, 7.506, 11.799], [3.057, 7.447, 8.753], [2.613, 5.385, 7.342], [7.1, 6.246, 13.899], [7.86, 4.992, 7.904], [8.038, 2.604, 7.084], [4.922, 5.144, 11.016], [3.978, 0.631, 5.502], [2.709, 4.539, 5.958], [6.401, 5.751, 11.296], [2.866, 8.686, 9.851], [3.137, 3.019, 6.255], [5.168, 0.045, 7.8], [8.206, 8.943, 8.126], [1.701, 9.78, 9.341], [0.126, 0.5, 5.885], [1.202, 4.577, 5.366], [2.591, 0.856, 7.672], [2.7, 2.603, 11.666], [9.595, 8.329, 7.548], [6.825, 8.054, 5.809], [3.85, 5.694, 12.068], [2.78, 1.459, 6.17], [4.158, 1.461, 9.814], [8.992, 4.563, 5.564], [7.565, 6.051, 12.414], [10.44, 6.802, 5.574], [5.258, 1.357, 12.223], [10.389, 5.257, 6.047], [9.117, 7.636, 10.514], [3.793, 6.082, 8.183], [10.583, 7.865, 10.971], [9.356, 3.8, 9.851], [6.807, 1.888, 12.737], [3.939, 5.173, 5.07], [8.042, 10.459, 7.561], [7.034, 8.044, 7.438], [0.086, 0.824, 7.497], [4.993, 6.322, 7.14], [9.786, 8.22, 5.932], [7.77, 4.099, 6.554], [8.314, 8.837, 9.734], [9.235, 4.966, 8.773], [5.099, 0.193, 9.384], [6.305, 4.276, 5.896], [5.329, 0.082, 6.177], [9.058, 3.602, 11.455], [7.97, 1.132, 6.449], [10.423, 5.112, 7.681], [9.098, 6.322, 9.611], [3.442, 0.401, 18.188], [8.968, 2.222, 16.238], [6.953, 6.345, 23.372], [9.507, 9.882, 16.177], [11.295, 1.137, 17.706], [11.028, 2.845, 19.768], [8.767, 8.553, 18.7], [11.249, 8.159, 17.661], [9.716, 1.093, 21.609], [2.996, 8.09, 22.998], [5.582, -0.658, 21.899], [2.694, 8.135, 11.365], [10.829, 2.844, 21.898], [6.676, 4.55, 19.265], [6.994, 4.588, 21.416], [11.029, 6.4, 19.712], [2.358, 8.032, 14.072], [5.698, 4.897, 17.602], [9.395, 6.34, 23.424], [4.143, -0.659, 23.422], [4.467, 4.592, 21.61], [6.278, 0.929, 17.5], [1.702, 6.343, 23.37], [8.023, 6.076, 19.103], [6.953, 2.841, 23.373], [1.745, 8.089, 21.413], [4.144, 2.841, 23.426], [2.995, 4.591, 22.998], [9.394, -0.659, 23.422], [8.248, 8.09, 22.999], [2.771, 5.255, 17.326], [2.996, 1.089, 22.998], [5.596, 6.39, 19.777], [1.744, 4.592, 21.412], [5.748, 2.794, 19.834], [4.958, -0.771, 17.604], [8.029, 3.161, 18.785], [4.466, 1.092, 21.609], [9.718, 8.091, 21.609], [9.715, 4.592, 21.608], [4.315, 6.306, 17.981], [3.504, 8.246, 18.039], [4.538, 6.809, 15.172], [5.212, -0.771, 15.703], [9.394, 2.843, 23.426], [6.994, 1.083, 21.416], [6.352, 7.603, 15.255], [1.743, 1.082, 21.414], [7.03, 1.313, 19.292], [3.056, 6.209, 19.604], [8.246, 1.089, 23.0], [10.114, -0.598, 18.111], [3.922, 7.267, 13.383], [7.02, 7.876, 19.28], [2.079, 1.341, 19.287], [1.788, 4.61, 19.108], [5.581, 2.842, 21.902], [9.788, 2.634, 17.91], [4.144, 6.341, 23.423], [6.994, 8.089, 21.416], [11.439, -0.688, 19.73], [10.832, -0.658, 21.897], [8.246, 4.591, 23.0], [4.466, 8.091, 21.609], [1.703, 2.843, 23.368], [5.581, 6.343, 21.899], [6.954, -0.658, 23.372], [1.702, -0.658, 23.37], [2.998, 3.048, 19.062], [1.914, 7.922, 19.307], [10.15, 8.395, 14.05], [10.832, 6.342, 21.897], [10.677, 4.482, 17.684], [7.694, 0.542, 12.759], [7.433, 0.824, 15.622], [6.055, 7.786, 17.439], [8.911, 0.813, 18.869], [11.641, 5.697, 15.213], [8.55, 7.288, 16.003], [4.325, 2.861, 16.56], [6.718, 9.471, 11.812], [2.105, 10.09, 15.702], [1.155, 8.977, 12.529], [6.066, -0.71, 19.582], [7.652, 9.171, 14.657], [1.471, 5.459, 10.646], [5.516, 8.372, 13.344], [9.69, 6.531, 17.88]]}, "notes_on_the_results": {"known_limit": "Where our DFT code holds a lanthanide's 4f shell in the core, it uses pslibrary's PAW files with an added f projector. That projector was set by agreement with VASP, so a repeat in VASP isn't wholly independent. "}, "run_times": ["melt and quench of 2 cells with the learned potential PET-MAD, 64 runs (160 atoms): 2,003 to 4,885 s each on 4 vCPUs (AMD EPYC, Intel Xeon).", "r²SCAN relaxation in our DFT code, 125 runs (160 atoms): 117 to 984 s each on 16 vCPUs (AMD EPYC, Intel Xeon).", "HSE06 single point in our DFT code, 4 runs (160 atoms): 508 to 634 s each on 16 vCPUs (AMD EPYC)."]}